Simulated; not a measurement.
{"formula": "Sr2Au3Zn5", "space_group": "Ibam", "property": "electric field gradients and quadrupole couplings", "method": {"name": "r²SCAN", "program": "dft", "known_error": "These runs use's own PAW data, which differ from the ground state's."}, "notes": ["The gradients are for atoms at rest. Vzz is the tensor's principal value of largest size. A coupling is the size of eQVzz/h, for the isotope's tabulated quadrupole moment Q (Stone, IAEA, INDC(NDS)-0833, 2021). A site's number counts its element's sites in the structure's order.", "Spin–orbit coupling is left out, which can move the gradients at and beside Au. In our tests it moved some heavy elements' by next to nothing, and Bi's in Bi₂Se₃ by over half."], "caution": "Some of these results are doubtful; see the notes after them.", "structure": {"cell": {"a": 10.646, "b": 12.513, "c": 6.276}, "sites": [["Sr", "8j", 0.2345, 0.1258, 0], ["Au", "4a", 0, 0, 0.25], ["Au", "8j", 0.1485, 0.3844, 0], ["Zn", "4b", 0.5, 0, 0.25], ["Zn", "8g", 0, 0.2738, 0.25], ["Zn", "8j", 0.1096, 0.8606, 0]], "relaxed_in": "r²SCAN", "starting_structure": "a calculated one from the Alexandria database"}, "values": {"sites": {"Sr": {"Vzz_1e21_V_per_m2": 2.21, "asymmetry": 0.45, "isotope": "87Sr", "quadrupole_coupling_size_MHz": 16.3, "highest_NQR_line_MHz": 2.67}, "Au1": {"Vzz_1e21_V_per_m2": 21.8, "asymmetry": 0.17, "Vzz_axis": "along a", "isotope": "197Au", "quadrupole_coupling_size_MHz": 288, "highest_NQR_line_MHz": 145}, "Au2": {"Vzz_1e21_V_per_m2": 14.6, "asymmetry": 0.52, "Vzz_axis": "at 89° to its shortest bond (to Zn)", "isotope": "197Au", "quadrupole_coupling_size_MHz": 193, "highest_NQR_line_MHz": 101}, "Zn1": {"Vzz_1e21_V_per_m2": 1.32, "asymmetry": 0.42, "isotope": "67Zn", "quadrupole_coupling_size_MHz": 3.88, "highest_NQR_line_MHz": 1.13}, "Zn2": {"Vzz_1e21_V_per_m2": 1.15, "asymmetry": 0.47, "isotope": "67Zn", "quadrupole_coupling_size_MHz": 3.38, "highest_NQR_line_MHz": 0.976}, "Zn3": {"Vzz_1e21_V_per_m2": -1.72, "asymmetry": 0.92, "isotope": "67Zn", "quadrupole_coupling_size_MHz": 5.08, "highest_NQR_line_MHz": 1.36}}}, "ground_state": {"method": "r²SCAN", "program": "dft", "energy_above_hull_meV_per_atom": 17, "magnetic_order": "none"}, "notes_on_the_results": {"notes": ["By Löwdin's projections in the DFT code, Au1's d orbitals hold 9.76 electrons, and dxy + dx²−y² − (dxz + dyz)/2 − dz² is 0.00, with z along the axis of Vzz; Au2's d orbitals hold 9.75 electrons, and dxy + dx²−y² − (dxz + dyz)/2 − dz² is 0.00, with z along the axis of Vzz. These counts move charge from anions to cations, so they compare only between sites with like neighbours, and to about 0.03 electron. A positive imbalance makes Vzz more positive, but uneven p orbitals, which aren't counted, often outweigh it.", "The gradient at Au1 and Au2 is less sure than the known error says. Those of linear gold(I) were 11 to 38% too small, and those of square-planar gold(III) up to 1.9 mm/s off, most of all where the measured one is near zero.", "At Sr, Zn1, Zn2 and Zn3, a coarser mesh of k-points may change the gradient by up to a quarter, or by 0.04 × 10²¹ V/m² where it is small.", "Where the asymmetry is near 1, Vzz's sign and axis say little."]}, "run_times": {"this_property": ["r²SCAN single point with electric field gradients (20 atoms, 540 k-points): 49 s on 16 vCPUs (Intel Xeon).", "r²SCAN single point with electric field gradients on a coarser k-mesh as a check (20 atoms, 256 k-points): 58 s on 4 vCPUs (Intel Xeon).", "r²SCAN single point (20 atoms, 256 k-points): 28 s on 16 vCPUs (AMD EPYC).", "Together these used 24 vCPU-minutes."]}}